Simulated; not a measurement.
{"formula": "BaCaSbF7", "space_group": "P2_1/c", "property": "electric field gradients and quadrupole couplings", "method": {"name": "r²SCAN", "program": "dft", "known_error": "In our tests on 74 crystals, 83 quadrupole couplings of various elements lay typically 10% from the measured ones, and within 25% four times in five, though small ones can be far off."}, "notes": ["The gradients are for atoms at rest. Vzz is the tensor's principal value of largest size. A coupling is the size of eQVzz/h, for the isotope's tabulated quadrupole moment Q (Stone, IAEA, INDC(NDS)-0833, 2021). A site's number counts its element's sites in the structure's order.", "Spin–orbit coupling is left out, which can move the gradients at and beside Sb. In our tests it moved some heavy elements' by next to nothing, and Bi's in Bi₂Se₃ by over half.", "The remaining notes are on the crystal's structure and ground state.", "The gap of a halide in r²SCAN is typically 25 to 35% too narrow, by our tests."], "caution": "The crystal's structure or ground state is in some doubt; see the notes after the results.", "values": {"sites": {"Ba": {"Vzz_1e21_V_per_m2": 8.54, "asymmetry": 0.43, "isotope": "137Ba", "quadrupole_coupling_size_MHz": 48.7, "highest_NQR_line_MHz": 25.1}, "Ca": {"Vzz_1e21_V_per_m2": 2.29, "asymmetry": 0.76, "isotope": "43Ca", "quadrupole_coupling_size_MHz": 2.26, "highest_NQR_line_MHz": 0.455}, "Sb": {"Vzz_1e21_V_per_m2": -26.4, "asymmetry": 0.25, "Vzz_axis": "at 25° to its shortest bond (to F)", "isotope": "121Sb", "quadrupole_coupling_size_MHz": 347, "highest_NQR_line_MHz": 103}, "F1": {"Vzz_1e21_V_per_m2": 7.51, "asymmetry": 0.04}, "F2": {"Vzz_1e21_V_per_m2": -1.4, "asymmetry": 0.45}, "F3": {"Vzz_1e21_V_per_m2": -1.0, "asymmetry": 0.3}, "F4": {"Vzz_1e21_V_per_m2": 5.16, "asymmetry": 0.46}, "F5": {"Vzz_1e21_V_per_m2": 8.06, "asymmetry": 0.4}, "F6": {"Vzz_1e21_V_per_m2": 12.2, "asymmetry": 0.09}, "F7": {"Vzz_1e21_V_per_m2": 8.93, "asymmetry": 0.27}}}, "structure": {"cell": {"a": 6.312, "b": 10.397, "c": 9.857, "beta": 89.51}, "sites": [["Ba", "4e", 0.2347, 0.1543, 0.0081], ["Ca", "4e", 0.1682, 0.5673, 0.8583], ["Sb", "4e", 0.3039, 0.6196, 0.2177], ["F", "4e", -0.0451, 0.2322, 0.2027], ["F", "4e", 0.0216, 0.5323, 0.6527], ["F", "4e", 0.0702, 0.1174, 0.4768], ["F", "4e", 0.4121, 0.6507, 0.0075], ["F", "4e", 0.3728, 0.0893, 0.2668], ["F", "4e", 0.4173, 0.7026, 0.7299], ["F", "4e", 0.359, 0.5919, 0.4217]], "relaxed_in": "r²SCAN", "starting_structure": "a calculated one from the Materials Project"}, "ground_state": {"method": "r²SCAN", "program": "dft", "energy_above_hull_meV_per_atom": 77, "magnetic_order": "none"}, "notes_on_the_results": {"notes": ["By Löwdin's projections, Sb's p orbital along the axis of Vzz holds 0.65 electrons, and the two across it 0.43 each on average. These counts move charge from anions to cations, so they compare only between sites with like neighbours, and to about 0.03 electron. In our tests such counts followed large changes of a gradient, but not always those of about 10%.", "The remaining notes are on the crystal's structure and ground state.", "The crystal's relaxation moved far from the starting structure.", "Started from a learned potential's guess instead, DFT relaxes the crystal into another form, with space group P2_1/c and 15.80 Å³ per atom, which is 6 meV per atom lower.", "Another structure of this formula, one from the Materials Project in space group P2_1/c too but with its atoms arranged differently, lies 6 meV per atom below the crystal."]}, "run_times": {"this_property": ["r²SCAN single point with electric field gradients (40 atoms, 60 k-points): 34 s on 16 vCPUs (Intel Xeon).", "r²SCAN single point (40 atoms, 60 k-points): 64 s on 16 vCPUs (Intel Xeon).", "Together these used 26 vCPU-minutes."]}}